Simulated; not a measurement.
{"material": "amorphous Sn₀.₉Zr₀.₁O₂ on AlGaAs₂", "family": "amorphous insulators on silicon, germanium and other cubic channels", "design": {"channel": "AlGaAs2", "host": "Sn", "guest": "Zr", "share": 0.1, "nitrogen": 0}, "what": "one periodic stack of amorphous Sn₀.₉Zr₀.₁O₂ and AlGaAs₂(001), with two interfaces", "formula": "Al24Ga24Sn41Zr5As40O104", "method": "A stack is periodic, with two abrupt interfaces on AlGaAs₂(001), and has no native oxide, interlayer, hydrogen or fixed charge. Both of the channel's faces end in Al and Ga. The insulator has just enough extra anions to take the electrons of the faces' cut bonds. The channel is an unstrained, ordered cell of eight atoms, and not a random alloy. The insulator was melted and quenched between the faces by the learned potential PET-MAD, with every mass set to 25 u, under restraints that keep the channel whole, its back bonds free of anions, the anions apart and the film unpolarised. Then r²SCAN relaxed it for up to about eight steps at one k-point, with the channel's inner planes held, and lined up the two sides by the potentials at their atoms. The insulator's edges are medians over 6 cells of the glass alone, which PET-MAD quenched and r²SCAN relaxed. They are from PBE0 with 1/ε∞ of exact exchange, in one snapshot of PET-MAD's zero-point and 300 K vibrations. The channel's edges are HSE06's at r²SCAN's lattice, with the valence edge raised as spin–orbit coupling raises r²SCAN's. The code is our DFT code, but for the channel's lattice and spin–orbit shift and the glass's ε∞, which are VASP's.", "check_against_measurements": {"summary": "This method failed its check, against internal photoemission from one group on 12 channels and photoemission from seven groups on silicon. Between channels, a change in the insulator's conduction edge over the channel's valence edge was 0.68 eV off (root mean square), where 0.5 was allowed and predicting no change gives 0.70. A change of insulator was 0.69 eV off for electrons, against 0.64, and 0.87 for holes, against 0.92. Without silica, both were about twice as far off as predicting no change. Against internal photoemission, the conduction edges of insulators other than silica lay 0.5 eV too low on silicon, on average, and 0.5 eV too high on germanium. Barriers for holes were 0.7 eV too high on average, and Al₂O₃'s and HfO₂'s on silicon 0.9 to 2.3 eV too high. Nine of the alloy channels weren't compared, SiGe among them. The channel's gap, which the barrier for electrons subtracts, is unchecked, as are the density, the permittivity and the bonds.", "properties": {}}, "caveats": ["The potential feels no long-range field, and it sets where the ions near the interface end up, and so the interface's dipole. Melting eight pairs again in r²SCAN moved their mean barriers by up to 0.7 eV, and the standard errors leave that out.", "A stack has a gap if r²SCAN gives it over 0.3 eV at its one k-point. The others are averaged in, and the mean is unsound if they are the majority.", "By our own rule, a cell is partly crystallised if its cations' strongest Bragg peak is over half a perfect crystal's. Glassy ones have 0.15 to 0.4 of it, and some lie between.", "The hybrid's gaps of these glasses can miss those of real films by about 2 eV either way. Silica's is 9.9 eV against a measured 8.9 (Afanas'ev and Stesmans, 2000)."], "this_stack": {"electron_barrier_ev": null, "hole_barrier_ev": null, "r2scan_gap_at_one_k_point_ev": 0.042}, "mean_of_all_stacks": {"electron_barrier_ev": null, "hole_barrier_ev": null, "percent_with_a_gap": 0.0}, "partly_crystallised": false, "strongest_bragg_peak_of_the_cations": 0.237, "mean_atom_of_the_channel_faces": {"bonds_to_insulator_anions": 2.25, "bonds_to_insulator_cations": 0.062, "bonds_along_the_face": 0.0, "share_with_under_four_bonds": 0.062}, "largest_force_left_ev_angstrom": 0.062, "quench_ps": 13.8, "structure_from_learned_potential": {"lattice_angstrom": [[11.347, 0.0, 0.0], [0.0, 11.347, 0.0], [0.0, 0.0, 32.747]], "sites_fractional": [["Al", 0.0183, 0.026, 0.4301], ["Ga", 0.2496, 0.2098, 0.4251], ["Al", 0.9644, 0.4836, 0.4473], ["Ga", 0.2984, 0.7868, 0.4223], ["Al", 0.4963, 0.9729, 0.449], ["Ga", 0.7666, 0.2511, 0.4318], ["Al", 0.5717, 0.5052, 0.4644], ["Ga", 0.7482, 0.729, 0.443], ["As", 0.1505, 0.3701, 0.3886], ["As", 0.3959, 0.1023, 0.3905], ["As", 0.1246, 0.8768, 0.3911], ["As", 0.3912, 0.615, 0.3946], ["As", 0.618, 0.375, 0.3971], ["As", 0.8745, 0.1192, 0.3867], ["As", 0.6346, 0.8747, 0.3981], ["As", 0.882, 0.6189, 0.3947], ["Al", 0.9968, 0.2525, 0.3471], ["Ga", 0.2541, 0.9998, 0.3462], ["Al", 0.9982, 0.7464, 0.3487], ["Ga", 0.263, 0.5158, 0.3463], ["Al", 0.5036, 0.2517, 0.3494], ["Ga", 0.7432, 0.9929, 0.3479], ["Al", 0.5069, 0.7511, 0.3509], ["Ga", 0.7461, 0.4963, 0.3511], ["As", 0.1246, 0.125, 0.3032], ["As", 0.3754, 0.375, 0.3032], ["As", 0.1246, 0.625, 0.3032], ["As", 0.3754, 0.875, 0.3032], ["As", 0.6246, 0.125, 0.3032], ["As", 0.8754, 0.375, 0.3032], ["As", 0.6246, 0.625, 0.3032], ["As", 0.8754, 0.875, 0.3032], ["Al", 0.0, 0.0, 0.2599], ["Ga", 0.25, 0.25, 0.2599], ["Al", 0.0, 0.5, 0.2599], ["Ga", 0.25, 0.75, 0.2599], ["Al", 0.5, 0.0, 0.2599], ["Ga", 0.75, 0.25, 0.2599], ["Al", 0.5, 0.5, 0.2599], ["Ga", 0.75, 0.75, 0.2599], ["As", 0.1246, 0.375, 0.2166], ["As", 0.3754, 0.125, 0.2166], ["As", 0.1246, 0.875, 0.2166], ["As", 0.3754, 0.625, 0.2166], ["As", 0.6246, 0.375, 0.2166], ["As", 0.8754, 0.125, 0.2166], ["As", 0.6246, 0.875, 0.2166], ["As", 0.8754, 0.625, 0.2166], ["Al", 0.0, 0.25, 0.1733], ["Ga", 0.25, 0.0, 0.1733], ["Al", 0.0, 0.75, 0.1733], ["Ga", 0.25, 0.5, 0.1733], ["Al", 0.5, 0.25, 0.1733], ["Ga", 0.75, 0.0, 0.1733], ["Al", 0.5, 0.75, 0.1733], ["Ga", 0.75, 0.5, 0.1733], ["As", 0.1246, 0.125, 0.1299], ["As", 0.3754, 0.375, 0.1299], ["As", 0.1246, 0.625, 0.1299], ["As", 0.3754, 0.875, 0.1299], ["As", 0.6246, 0.125, 0.1299], ["As", 0.8754, 0.375, 0.1299], ["As", 0.6246, 0.625, 0.1299], ["As", 0.8754, 0.875, 0.1299], ["Al", 0.9992, 0.0013, 0.0867], ["Ga", 0.2527, 0.258, 0.0818], ["Al", 0.0088, 0.4906, 0.0865], ["Ga", 0.2493, 0.7509, 0.0831], ["Al", 0.4952, 0.0021, 0.0854], ["Ga", 0.7489, 0.2526, 0.086], ["Al", 0.4977, 0.497, 0.0826], ["Ga", 0.7529, 0.7474, 0.0885], ["As", 0.1173, 0.3743, 0.0375], ["As", 0.3848, 0.1345, 0.0389], ["As", 0.1141, 0.8732, 0.0445], ["As", 0.3713, 0.6254, 0.0352], ["As", 0.6381, 0.3816, 0.0432], ["As", 0.8794, 0.1301, 0.0444], ["As", 0.6171, 0.8578, 0.0468], ["As", 0.8872, 0.6263, 0.048], ["Al", 0.0044, 0.2061, 0.9831], ["Ga", 0.2266, 0.018, 0.0044], ["Al", 0.9906, 0.7491, 0.9936], ["Ga", 0.2067, 0.5313, 0.9915], ["Al", 0.5443, 0.245, 0.9957], ["Ga", 0.7336, 0.0037, 0.0126], ["Al", 0.5327, 0.7177, 0.9933], ["Ga", 0.7804, 0.5696, 0.9877], ["O", 0.8024, 0.9503, 0.7867], ["O", 0.1206, 0.4483, 0.4397], ["O", 0.744, 0.7394, 0.7249], ["O", 0.4793, 0.5871, 0.904], ["O", 0.6367, 0.1229, 0.9812], ["O", 0.7533, 0.2593, 0.5638], ["O", 0.0237, 0.5718, 0.5724], ["O", 0.7259, 0.2507, 0.8953], ["O", 0.2908, 0.9761, 0.8812], ["O", 0.6673, 0.4213, 0.4933], ["Sn", 0.726, 0.0956, 0.9281], ["Sn", 0.3104, 0.5816, 0.8847], ["O", 0.2469, 0.839, 0.5582], ["O", 0.5885, 0.3331, 0.783], ["Zr", 0.5912, 0.6684, 0.8554], ["O", 0.3537, 0.9662, 0.6217], ["O", 0.602, 0.0341, 0.5886], ["O", 0.7793, 0.9497, 0.9604], ["Sn", 0.2877, 0.5604, 0.6515], ["Sn", 0.6548, 0.1249, 0.5322], ["Sn", 0.052, 0.6888, 0.8233], ["O", 0.0041, 0.8571, 0.9512], ["O", 0.4335, 0.0074, 0.8172], ["O", 0.317, 0.2867, 0.4699], ["O", 0.1102, 0.1428, 0.4481], ["O", 0.6385, 0.4614, 0.8687], ["O", 0.2864, 0.7599, 0.9045], ["O", 0.7608, 0.1961, 0.4875], ["Sn", 0.07, 0.9293, 0.7648], ["O", 0.3576, 0.8277, 0.7771], ["O", 0.4334, 0.4989, 0.7871], ["Sn", 0.5628, 0.2179, 0.7122], ["Sn", 0.7631, 0.372, 0.6133], ["O", 0.5011, 0.2105, 0.5547], ["O", 0.7799, 0.9998, 0.549], ["Sn", 0.3603, 0.3489, 0.8069], ["O", 0.856, 0.7026, 0.9644], ["O", 0.0692, 0.219, 0.7084], ["O", 0.2199, 0.0963, 0.52], ["Zr", 0.0521, 0.1434, 0.5097], ["O", 0.1285, 0.9522, 0.6365], ["O", 0.5137, 0.219, 0.6531], ["O", 0.2462, 0.3701, 0.5356], ["O", 0.8223, 0.3036, 0.8178], ["O", 0.7703, 0.4829, 0.7426], ["O", 0.0079, 0.366, 0.8735], ["Sn", 0.1685, 0.6857, 0.5575], ["Sn", 0.6483, 0.2997, 0.8398], ["O", 0.2827, 0.5914, 0.7162], ["O", 0.893, 0.4565, 0.6514], ["Sn", 0.3271, 0.8496, 0.8386], ["O", 0.6346, 0.8219, 0.8169], ["O", 0.8013, 0.4898, 0.565], ["O", 0.5169, 0.3321, 0.9529], ["O", 0.8631, 0.2356, 0.652], ["O", 0.9792, 0.5361, 0.7344], ["O", 0.234, 0.5456, 0.5907], ["O", 0.8292, 0.7893, 0.5769], ["O", 0.0841, 0.2959, 0.6107], ["O", 0.1411, 0.4574, 0.6775], ["Sn", 0.8807, 0.6402, 0.5415], ["Sn", 0.5898, 0.7213, 0.6847], ["O", 0.4886, 0.8366, 0.8725], ["O", 0.2571, 0.2043, 0.8184], ["O", 0.9589, 0.0035, 0.4796], ["Sn", 0.1373, 0.2099, 0.766], ["O", 0.4351, 0.1582, 0.7461], ["O", 0.1896, 0.605, 0.5034], ["O", 0.2756, 0.4263, 0.8569], ["O", 0.1062, 0.6567, 0.9714], ["O", 0.6635, 0.0798, 0.7026], ["O", 0.4351, 0.4964, 0.4866], ["O", 0.2982, 0.1547, 0.587], ["O", 0.5472, 0.0499, 0.4907], ["O", 0.817, 0.7671, 0.4949], ["O", 0.0354, 0.3364, 0.9519], ["Sn", 0.3576, 0.136, 0.867], ["Sn", 0.9947, 0.8804, 0.6691], ["Sn", 0.2727, 0.8725, 0.667], ["O", 0.0089, 0.3058, 0.5295], ["O", 0.0195, 0.7626, 0.5328], ["Sn", 0.8942, 0.4409, 0.7841], ["O", 0.5154, 0.0571, 0.8978], ["O", 0.9051, 0.5918, 0.8159], ["O", 0.6183, 0.5937, 0.9763], ["Sn", 0.9082, 0.8974, 0.527], ["Zr", 0.7805, 0.7749, 0.7825], ["O", 0.1369, 0.8533, 0.7106], ["Sn", 0.7286, 0.9137, 0.605], ["O", 0.5307, 0.823, 0.9566], ["Zr", 0.854, 0.5908, 0.6923], ["O", 0.3773, 0.8811, 0.4554], ["O", 0.053, 0.3663, 0.7803], ["O", 0.4688, 0.2676, 0.8489], ["O", 0.0133, 0.0914, 0.7922], ["Zr", 0.8143, 0.3677, 0.5135], ["O", 0.6193, 0.8464, 0.6455], ["O", 0.623, 0.6427, 0.4554], ["O", 0.1338, 0.6222, 0.8746], ["O", 0.4669, 0.6234, 0.653], ["O", 0.6865, 0.5794, 0.6687], ["Sn", 0.4572, 0.1106, 0.6118], ["Sn", 0.8346, 0.8234, 0.9178], ["O", 0.9713, 0.7808, 0.8768], ["O", 0.9346, 0.7223, 0.6652], ["Sn", 0.355, 0.6516, 0.768], ["Sn", 0.6001, 0.4979, 0.7589], ["Sn", 0.2038, 0.995, 0.5797], ["O", 0.263, 0.2133, 0.9099], ["O", 0.2615, 0.346, 0.7545], ["Sn", 0.1494, 0.4865, 0.7392], ["O", 0.9145, 0.5275, 0.4955], ["O", 0.9683, 0.788, 0.7786], ["Sn", 0.2711, 0.4665, 0.482], ["Sn", 0.5456, 0.4548, 0.6475], ["O", 0.7172, 0.7154, 0.8907], ["O", 0.1189, 0.1138, 0.9834], ["O", 0.2123, 0.042, 0.7566], ["O", 0.7775, 0.4508, 0.9457], ["O", 0.8292, 0.2105, 0.741], ["Sn", 0.3431, 0.2221, 0.5288], ["Sn", 0.3849, 0.9949, 0.7548], ["O", 0.377, 0.4125, 0.6423], ["O", 0.6726, 0.1226, 0.8234], ["O", 0.1809, 0.6037, 0.787], ["O", 0.5598, 0.3946, 0.7073], ["O", 0.9488, 0.9834, 0.717], ["Sn", 0.4105, 0.9046, 0.9259], ["O", 0.2459, 0.4862, 0.9358], ["O", 0.6657, 0.6109, 0.8027], ["O", 0.2921, 0.9189, 0.9676], ["Sn", 0.6003, 0.9707, 0.8472], ["O", 0.3791, 0.6729, 0.8337], ["Sn", 0.1624, 0.3515, 0.9042], ["Sn", 0.8337, 0.1047, 0.6917], ["Sn", 0.5957, 0.4673, 0.9292], ["O", 0.8886, 0.3495, 0.4505], ["O", 0.8794, 0.1802, 0.947], ["Sn", 0.832, 0.1221, 0.7923], ["Sn", 0.0193, 0.3288, 0.6647], ["Sn", 0.1112, 0.757, 0.9173], ["O", 0.0334, 0.0188, 0.5558], ["O", 0.4109, 0.906, 0.7028], ["O", 0.2279, 0.7238, 0.6415], ["O", 0.5188, 0.6537, 0.7374], ["O", 0.853, 0.9759, 0.6447], ["O", 0.1543, 0.8444, 0.8188], ["Sn", 0.1095, 0.4173, 0.5707], ["O", 0.7506, 0.9686, 0.8841], ["Sn", 0.8839, 0.3355, 0.9151]]}, "structure_after_r2scan": {"lattice_angstrom": [[11.347, 0.0, 0.0], [0.0, 11.347, 0.0], [0.0, 0.0, 32.747]], "sites_fractional": [["Al", 0.0166, 0.0229, 0.4271], ["Ga", 0.2465, 0.2101, 0.4224], ["Al", 0.9654, 0.4821, 0.4448], ["Ga", 0.2911, 0.7806, 0.4256], ["Al", 0.4905, 0.9749, 0.4466], ["Ga", 0.7684, 0.2511, 0.4303], ["Al", 0.5742, 0.5029, 0.4624], ["Ga", 0.7441, 0.7276, 0.4398], ["As", 0.1495, 0.3692, 0.3864], ["As", 0.3939, 0.101, 0.3896], ["As", 0.1242, 0.8712, 0.3911], ["As", 0.3836, 0.6118, 0.3959], ["As", 0.619, 0.3739, 0.3967], ["As", 0.8714, 0.1173, 0.3855], ["As", 0.632, 0.8747, 0.3973], ["As", 0.88, 0.6169, 0.3934], ["Al", 0.9944, 0.2502, 0.3462], ["Ga", 0.2513, 0.9964, 0.3461], ["Al", 0.9973, 0.7447, 0.3479], ["Ga", 0.2609, 0.5146, 0.3455], ["Al", 0.5028, 0.2507, 0.349], ["Ga", 0.7413, 0.9913, 0.3465], ["Al", 0.505, 0.7491, 0.3511], ["Ga", 0.7455, 0.495, 0.3499], ["As", 0.1246, 0.125, 0.3032], ["As", 0.3754, 0.375, 0.3032], ["As", 0.1246, 0.625, 0.3032], ["As", 0.3754, 0.875, 0.3032], ["As", 0.6246, 0.125, 0.3032], ["As", 0.8754, 0.375, 0.3032], ["As", 0.6246, 0.625, 0.3032], ["As", 0.8754, 0.875, 0.3032], ["Al", 0.0, 0.0, 0.2599], ["Ga", 0.25, 0.25, 0.2599], ["Al", 0.0, 0.5, 0.2599], ["Ga", 0.25, 0.75, 0.2599], ["Al", 0.5, 0.0, 0.2599], ["Ga", 0.75, 0.25, 0.2599], ["Al", 0.5, 0.5, 0.2599], ["Ga", 0.75, 0.75, 0.2599], ["As", 0.1246, 0.375, 0.2166], ["As", 0.3754, 0.125, 0.2166], ["As", 0.1246, 0.875, 0.2166], ["As", 0.3754, 0.625, 0.2166], ["As", 0.6246, 0.375, 0.2166], ["As", 0.8754, 0.125, 0.2166], ["As", 0.6246, 0.875, 0.2166], ["As", 0.8754, 0.625, 0.2166], ["Al", 0.0, 0.25, 0.1733], ["Ga", 0.25, 0.0, 0.1733], ["Al", 0.0, 0.75, 0.1733], ["Ga", 0.25, 0.5, 0.1733], ["Al", 0.5, 0.25, 0.1733], ["Ga", 0.75, 0.0, 0.1733], ["Al", 0.5, 0.75, 0.1733], ["Ga", 0.75, 0.5, 0.1733], ["As", 0.1246, 0.125, 0.1299], ["As", 0.3754, 0.375, 0.1299], ["As", 0.1246, 0.625, 0.1299], ["As", 0.3754, 0.875, 0.1299], ["As", 0.6246, 0.125, 0.1299], ["As", 0.8754, 0.375, 0.1299], ["As", 0.6246, 0.625, 0.1299], ["As", 0.8754, 0.875, 0.1299], ["Al", 0.9955, 0.0045, 0.0866], ["Ga", 0.2523, 0.2559, 0.0808], ["Al", 0.006, 0.492, 0.0859], ["Ga", 0.2474, 0.7532, 0.084], ["Al", 0.4925, 0.0046, 0.0844], ["Ga", 0.7479, 0.2556, 0.0862], ["Al", 0.4953, 0.5009, 0.0828], ["Ga", 0.7508, 0.7503, 0.0889], ["As", 0.1174, 0.3779, 0.0354], ["As", 0.3803, 0.1301, 0.0345], ["As", 0.1094, 0.8724, 0.0442], ["As", 0.3682, 0.6291, 0.0348], ["As", 0.6337, 0.3843, 0.0425], ["As", 0.8796, 0.1374, 0.043], ["As", 0.6175, 0.8623, 0.046], ["As", 0.8836, 0.6296, 0.0475], ["Al", 0.0103, 0.2277, 0.9838], ["Ga", 0.2103, 0.0158, 0.0014], ["Al", 0.9859, 0.7488, 0.993], ["Ga", 0.2062, 0.5402, 0.9894], ["Al", 0.5392, 0.2525, 0.9934], ["Ga", 0.7321, 0.011, 0.0126], ["Al", 0.5238, 0.7312, 0.9941], ["Ga", 0.7712, 0.578, 0.9882], ["O", 0.7756, 0.9741, 0.7715], ["O", 0.1216, 0.452, 0.4374], ["O", 0.7379, 0.7498, 0.7191], ["O", 0.4744, 0.5992, 0.8993], ["O", 0.6365, 0.1337, 0.9792], ["O", 0.7488, 0.2621, 0.5621], ["O", 0.0272, 0.5721, 0.5668], ["O", 0.7308, 0.2596, 0.8933], ["O", 0.2762, 0.9867, 0.8766], ["O", 0.6759, 0.4241, 0.4904], ["Sn", 0.7368, 0.1094, 0.9293], ["Sn", 0.3035, 0.5963, 0.8805], ["O", 0.2453, 0.8428, 0.5553], ["O", 0.5641, 0.3571, 0.788], ["Zr", 0.591, 0.6858, 0.8543], ["O", 0.3524, 0.9745, 0.6167], ["O", 0.5986, 0.0398, 0.5851], ["O", 0.7776, 0.9579, 0.9597], ["Sn", 0.2806, 0.57, 0.6501], ["Sn", 0.6519, 0.1276, 0.5291], ["Sn", 0.0451, 0.717, 0.8249], ["O", 0.9959, 0.8671, 0.9542], ["O", 0.4262, 0.0219, 0.8149], ["O", 0.3136, 0.2891, 0.4666], ["O", 0.1083, 0.1401, 0.4452], ["O", 0.6395, 0.4741, 0.8689], ["O", 0.2908, 0.7715, 0.8997], ["O", 0.7644, 0.1965, 0.4865], ["Sn", 0.0624, 0.9483, 0.7604], ["O", 0.3563, 0.8455, 0.7723], ["O", 0.4183, 0.5153, 0.7807], ["Sn", 0.5796, 0.2125, 0.706], ["Sn", 0.7561, 0.3765, 0.6107], ["O", 0.4983, 0.2168, 0.5505], ["O", 0.7744, 0.9972, 0.5445], ["Sn", 0.3657, 0.3601, 0.8036], ["O", 0.8529, 0.7048, 0.9628], ["O", 0.0407, 0.2384, 0.7105], ["O", 0.2206, 0.0992, 0.5169], ["Zr", 0.0507, 0.1437, 0.5059], ["O", 0.1257, 0.9609, 0.6323], ["O", 0.5105, 0.2359, 0.6484], ["O", 0.2464, 0.3815, 0.5316], ["O", 0.8064, 0.3185, 0.8098], ["O", 0.7621, 0.4962, 0.7422], ["O", 0.9949, 0.383, 0.871], ["Sn", 0.1705, 0.6883, 0.5521], ["Sn", 0.6402, 0.3125, 0.8413], ["O", 0.2722, 0.6075, 0.7135], ["O", 0.8833, 0.4629, 0.6494], ["Sn", 0.3243, 0.8652, 0.8343], ["O", 0.6391, 0.8431, 0.8175], ["O", 0.8043, 0.4896, 0.5634], ["O", 0.5133, 0.3427, 0.9506], ["O", 0.8579, 0.2415, 0.6474], ["O", 0.9693, 0.5568, 0.7339], ["O", 0.2342, 0.5533, 0.5887], ["O", 0.8266, 0.7878, 0.573], ["O", 0.0862, 0.3043, 0.611], ["O", 0.1291, 0.4712, 0.6771], ["Sn", 0.8808, 0.6408, 0.5381], ["Sn", 0.5852, 0.7227, 0.6796], ["O", 0.485, 0.8506, 0.8706], ["O", 0.2561, 0.2171, 0.8142], ["O", 0.9565, 0.0025, 0.4766], ["Sn", 0.1269, 0.2305, 0.7656], ["O", 0.455, 0.1674, 0.744], ["O", 0.2064, 0.6203, 0.4973], ["O", 0.269, 0.4421, 0.8517], ["O", 0.11, 0.6702, 0.97], ["O", 0.6513, 0.0695, 0.6796], ["O", 0.4427, 0.4833, 0.4878], ["O", 0.2953, 0.1655, 0.5837], ["O", 0.545, 0.0549, 0.4876], ["O", 0.8163, 0.7642, 0.4917], ["O", 0.0344, 0.3576, 0.9496], ["Sn", 0.3445, 0.1491, 0.8657], ["Sn", 0.9936, 0.8847, 0.6642], ["Sn", 0.2691, 0.8863, 0.6636], ["O", 0.0115, 0.3041, 0.5288], ["O", 0.0194, 0.7635, 0.5293], ["Sn", 0.8869, 0.4677, 0.7853], ["O", 0.4904, 0.068, 0.8973], ["O", 0.8988, 0.618, 0.8159], ["O", 0.6107, 0.6103, 0.9739], ["Sn", 0.906, 0.8967, 0.5231], ["Zr", 0.7687, 0.8003, 0.7767], ["O", 0.1303, 0.8661, 0.7078], ["Sn", 0.7229, 0.9141, 0.5993], ["O", 0.5043, 0.8411, 0.959], ["Zr", 0.8462, 0.5992, 0.6901], ["O", 0.376, 0.8792, 0.4551], ["O", 0.0429, 0.3869, 0.7798], ["O", 0.4602, 0.2794, 0.8509], ["O", 0.992, 0.1109, 0.7856], ["Zr", 0.819, 0.3666, 0.5117], ["O", 0.6128, 0.8346, 0.636], ["O", 0.618, 0.6428, 0.4528], ["O", 0.1291, 0.6456, 0.8741], ["O", 0.4612, 0.6233, 0.6495], ["O", 0.6792, 0.578, 0.6669], ["Sn", 0.4554, 0.1204, 0.6081], ["Sn", 0.8378, 0.8324, 0.9187], ["O", 0.9794, 0.8128, 0.8778], ["O", 0.9318, 0.7269, 0.6619], ["Sn", 0.3456, 0.6697, 0.7648], ["Sn", 0.59, 0.5109, 0.7571], ["Sn", 0.2036, 0.0007, 0.5752], ["O", 0.2399, 0.226, 0.905], ["O", 0.2513, 0.3614, 0.7528], ["Sn", 0.1401, 0.5052, 0.7388], ["O", 0.9174, 0.5256, 0.4934], ["O", 0.9531, 0.8179, 0.7799], ["Sn", 0.278, 0.4745, 0.4761], ["Sn", 0.5343, 0.45, 0.6478], ["O", 0.7168, 0.7322, 0.8898], ["O", 0.1167, 0.1256, 0.9805], ["O", 0.2028, 0.0645, 0.7524], ["O", 0.7683, 0.4624, 0.9451], ["O", 0.76, 0.2071, 0.731], ["Sn", 0.3399, 0.2312, 0.5251], ["Sn", 0.3767, 0.0159, 0.7525], ["O", 0.3638, 0.4172, 0.6439], ["O", 0.6619, 0.1372, 0.8218], ["O", 0.1692, 0.6289, 0.7842], ["O", 0.5618, 0.3928, 0.7067], ["O", 0.9442, 0.9972, 0.7095], ["Sn", 0.3946, 0.9158, 0.9229], ["O", 0.2448, 0.5001, 0.9321], ["O", 0.6532, 0.6299, 0.7996], ["O", 0.2458, 0.917, 0.9559], ["Sn", 0.5914, 0.9886, 0.8487], ["O", 0.3742, 0.69, 0.8292], ["Sn", 0.1535, 0.373, 0.9004], ["Sn", 0.8215, 0.1011, 0.6823], ["Sn", 0.5872, 0.4829, 0.9286], ["O", 0.8938, 0.3457, 0.4491], ["O", 0.8831, 0.1984, 0.9473], ["Sn", 0.8104, 0.142, 0.7856], ["Sn", 0.0117, 0.3402, 0.663], ["Sn", 0.1247, 0.7926, 0.9217], ["O", 0.0324, 0.019, 0.5516], ["O", 0.4003, 0.9378, 0.6985], ["O", 0.2256, 0.7349, 0.6401], ["O", 0.5111, 0.666, 0.7326], ["O", 0.8533, 0.9741, 0.6366], ["O", 0.1518, 0.8655, 0.8128], ["Sn", 0.1122, 0.4184, 0.5684], ["O", 0.7423, 0.988, 0.8838], ["Sn", 0.88, 0.3534, 0.9157]]}, "definitions": "The barrier for holes is the channel's valence edge less the insulator's, and that for electrons is the insulator's conduction edge less the channel's. By our own rule, the glass's valence edge passes over one filled level for every 20 anions, which in oxides usually puts it 0.2 to 0.7 eV under the highest, and with nitrogen can put it further. Its conduction edge passes over up to as many empty levels that are spread over fewer than ten atoms.", "notes_on_the_results": {"why_null": "Most of this design's stacks have no gap, so charge can cross their interfaces and pin the line-up. The mean barriers are left null, as are those of each stack with no gap."}, "run_times": ["r²SCAN and HSE06 on the channel's crystal in our DFT code (8 atoms): 41 s on 16 vCPUs (AMD EPYC).", "melt, quench and vibrations of the glass with PET-MAD, 6 runs (111 atoms): 1,731 to 2,697 s each on 4 vCPUs (AMD EPYC).", "r²SCAN relaxation of the glass in our DFT code, 6 runs (111 atoms): 116 to 517 s each on 16 vCPUs (AMD EPYC, Intel Xeon).", "levels of the glass in our DFT code, once with HSE06 and twice with dielectric-dependent PBE0, 6 runs (111 atoms): 345 to 764 s each on 16 vCPUs (AMD EPYC, Intel Xeon).", "melt and quench of the insulator on the channel with PET-MAD, 10 runs (238 atoms): 561 to 1,138 s each on 16 vCPUs (AMD EPYC, Intel Xeon).", "r²SCAN relaxation of the stack in our DFT code, 10 runs (238 atoms): 282 to 430 s each on 16 vCPUs (AMD EPYC, Intel Xeon)."]}